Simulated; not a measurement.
{"formula": "TlCl", "space_group": "Pm-3m", "property": "the optical frequencies, with the atoms that move in each", "method": {"name": "lattice dynamics at Γ, starting from the crystal as relaxed in PBEsol", "program": "our DFT code", "run_in": "PBEsol", "as_run": ["Our DFT code calculated the vibrations at Γ by perturbation theory in PBEsol, for the relaxed crystal."], "in_general": "The harmonic frequencies at the zone centre of the primitive cell are calculated in the ground state's own method and magnetic order, for a metal or an insulator. They leave out the longitudinal shift, anharmonicity and the rest of the zone, so they can't show that a crystal is stable. Against 15 or more crystals' measurements, r²SCAN's and HSE06's highest frequency was typically 2 or 3% off, more if soft. Our DFT code gives the force constants, or VASP the forces on displaced atoms, from which our own scripts take them. The scripts impose the crystal's symmetry and the acoustic sum rule, and find the modes."}, "notes": ["Our DFT code calculated the vibrations at Γ by perturbation theory in PBEsol, for the relaxed crystal."], "values": {"lowest_optical_vibration_at_Γ_in_cm⁻¹": 50, "highest_vibration_at_Γ_without_the_longitudinal_shift_in_cm⁻¹": 50}, "structure": {"cell": {"a": 3.769}, "sites": [["Tl", "1a", 0, 0, 0], ["Cl", "1b", 0.5, 0.5, 0.5]], "relaxed_in": "PBEsol", "starting_structure": "a measured one from the Crystallography Open Database"}, "notes_on_the_results": {"notes": ["Optical vibrations at Γ in cm⁻¹: 50 (×3). Its kinetic energy is 85% Cl and 15% Tl. In a polar crystal these are the transverse frequencies.", "Each element's frequency in cm⁻¹, if one of its atoms moved in every primitive cell, all in step, with the other atoms held, as a root mean square over sites and directions: Tl 19 and Cl 46. That leaves out the forces between an atom and its own copies, the nearest 3.8 Å away, so an atom that moved alone could be far faster. The root mean square of all the frequencies at Γ, with the three acoustic ones as zero, is 35 cm⁻¹."]}, "run_times": {"this_calculation": ["Our DFT code, PBEsol DFPT Γ-point phonons with their ground state (2 atoms, 256 k-points): 2 s on 4 vCPUs (Intel Xeon)."]}}